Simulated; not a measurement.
{"material": "MoPt₂Si₃ on diamond(111)", "family": "contacts to diamond", "design": {"semiconductor": "diamond", "face": "(111)", "contact": "MoPt2Si3", "termination": null}, "name": "MoPt₂Si₃ on diamond(111)", "semiconductor": "diamond", "semiconductor_face": "(111)", "contact": "MoPt2Si3", "contact_structure": "relaxed from COD 1563776", "contact_space_group": "Pmc2_1", "spin": "none, so any magnetic order is left out", "terminating_element": null, "segregated_element": null, "method": "Periodic cells of alternating semiconductor and contact, each with two interfaces and its own orientation of the contact, which takes the strain. The learned potential PET-MAD chose each cell's endings and arrangement. Our DFT code then relaxed all but the semiconductor's middle in r²SCAN (PAW, 480 eV). A barrier joins r²SCAN's Fermi level to the bulk's HSE06 band edges through the electrostatic potential in that middle, with spin–orbit coupling in the valence edge. It and the interface energy are means of the cell's two interfaces. The interface energy is against the bulk semiconductor and the strained contact, whose strain energy is the learned potential's, at the chemical potentials given, which are in the middle of any range that is left free, and against the pure element for any added atoms. That with no reservoir has each cell at the potentials that favour it least, of those that the two crystals allow. A relaxation has settled once its forces are under 0.12 eV/Å and the next step promises under 0.03 eV, or once they are under 0.35 eV/Å and two steps have gained under 0.03 eV.", "check_against_measurements": {"summary": "This method failed its comparison with measurements on such contacts. Against published hole barriers of 38 contacts on bare or terminated diamond, it was 0.62 eV off (root mean square), and 0.31 eV too high on average. The difference between two contacts or terminations was 0.66 eV off, which ties with the 0.67 eV of predicting none. Compounds and interface energies are unchecked. That comparison came before terminated faces were made to keep their order, and a rerun of most of those cases was no better. The calculated gap is 5.30 eV, against a measured 5.47 (as quoted by Baumann and Nemanich, Journal of Applied Physics 83, 2072, 1998). So these values are this method's, and aren't known to be a real contact's.", "properties": {}}, "notes": ["with one cell, the barrier is that of the arrangement found, and another search could give a different one", "every interface is clean and at 0 K; the search lets the outer 3 to 4 Å of each crystal mix, which for a reactive metal can take up most or all of the contact, as that may be only 11 Å thick", "the search is short and can miss the lowest arrangement, and the barriers have no image lowering or band bending", "the k-mesh is shifted to leave out the zone's centre, so states at a band's very edge aren't sampled; a negative barrier means that the Fermi level lies in the band, and its size is rough", "VASP supplied the band edges' small steps from the k-mesh to the true extrema, and the spin–orbit shift"], "electron_barrier_eV": 4.36, "hole_barrier_eV": 0.93, "hse06_band_gap_eV": 5.3, "interface_energy_J_per_m2": 3.32, "interface_energy_with_no_reservoir_J_per_m2": 4.13, "values_are": "means over the cells", "cells_without_a_result": 0, "barrier_standard_error_eV": 0.14, "barrier_standard_error_is": "from the 0.14 eV by which such a contact's cells usually scatter", "chemical_potentials_against_the_elements_eV": {"C": 0.0, "Mo": -1.29, "Pt": -0.65, "Si": -0.43}, "cells": [{"contact_face": "(010)", "contact_strains_percent": [4.9, -4.5], "area_angstrom2": 38.4, "formula": "C126Mo6Pt14Si24", "electron_barrier_eV": 4.36, "hole_barrier_eV": 0.93, "interface_energy_J_per_m2": 3.32, "k_mesh": [6, 6, 1], "largest_force_eV_per_angstrom": 0.193, "relaxation_settled": true, "thickest_mixed_layer_angstrom": 0.0, "contact_atoms": 44, "contact_atoms_over_3.6_angstrom_from_the_semiconductors": 30, "structure_from_the_learned_potential": {"lattice_angstrom": [[-1.259, 6.541, 0.0], [-5.035, -4.361, 0.0], [1.359, 0.39, 35.928]], "species": ["Si", "Si", "Pt", "Pt", "Pt", "Pt", "Si", "Si", "Si", "Si", "C", "C", "C", "C", "C", "C", "C", "C", "C", "C", "C", "C", "C", "C", "C", "C", "C", "C", "C", "C", "C", "C", "C", "C", "C", "C", "C", "C", "C", "C", "C", "C", "C", "C", "C", "C", "C", "C", "C", "C", "C", "C", "C", "C", "C", "C", "C", "C", "C", "C", "C", "C", "C", "C", "C", "C", "C", "C", "C", "C", "C", "C", "C", "C", "C", "C", "C", "C", "C", "C", "C", "C", "C", "C", "C", "C", "C", "C", "C", "C", "C", "C", "C", "C", "C", "C", "C", "C", "C", "C", "C", "C", "C", "C", "C", "C", "C", "C", "C", "C", "C", "C", "C", "C", "C", "C", "C", "C", "C", "C", "C", "C", "C", "C", "C", "C", "C", "C", "C", "C", "C", "C", "C", "C", "C", "C", "Si", "Si", "Si", "Si", "Pt", "Mo", "Mo", "Pt", "Si", "Si", "Si", "Si", "Pt", "Pt", "Pt", "Pt", "Si", "Si", "Si", "Si", "Pt", "Pt", "Mo", "Mo", "Si", "Si", "Si", "Si", "Mo", "Mo", "Pt", "Pt", "Si", "Si"], "cartesian_positions_angstrom": [[-3.929, 1.65, -13.172], [-1.249, 4.005, -13.02], [-3.791, -0.489, -12.134], [-0.977, 1.041, -11.741], [-3.075, 3.078, -11.595], [-1.214, 5.008, -10.743], [-5.19, 2.746, -10.48], [-2.326, -1.402, -10.487], [-5.134, -1.456, -10.458], [-2.492, 1.477, -9.833], [-2.501, -1.454, -8.534], [-1.249, 5.079, -8.528], [-5.057, 2.901, -8.524], [-5.031, -1.455, -8.512], [-3.729, 0.76, -8.446], [-1.303, 0.755, -8.404], [-2.51, 2.85, -8.406], [-3.756, -0.719, -8.032], [-3.778, 3.617, -8.034], [-5.031, 1.454, -8.014], [-1.252, -0.722, -8.021], [-5.046, -2.904, -7.997], [-1.259, 3.621, -8.008], [-2.517, 1.449, -7.789], [-3.77, -0.727, -6.438], [-3.781, 3.634, -6.436], [-5.039, 1.455, -6.426], [-1.264, -0.73, -6.436], [-5.042, -2.897, -6.421], [-1.252, 3.639, -6.43], [-2.526, 1.457, -6.322], [-5.03, -0.0, -5.922], [-2.516, 4.361, -5.93], [-0.008, 0.002, -5.926], [-3.776, -2.179, -5.922], [-3.791, 2.187, -5.884], [-2.518, -0.007, -5.895], [-1.259, 2.192, -5.887], [-2.521, 4.361, -4.377], [-3.776, -2.178, -4.368], [-5.037, 0.005, -4.369], [-5.038, -4.358, -4.373], [-3.787, 2.187, -4.35], [-1.253, 2.186, -4.358], [-2.519, -0.009, -4.363], [-5.034, -1.449, -3.852], [-1.264, 5.09, -3.861], [-3.778, 0.725, -3.854], [-5.041, 2.909, -3.85], [-1.26, 0.726, -3.853], [-2.518, 2.912, -3.853], [-2.517, -1.454, -3.85], [-5.036, -1.454, -2.313], [-1.259, 5.088, -2.313], [-3.777, 0.727, -2.313], [-5.036, 2.907, -2.313], [-1.259, 0.727, -2.313], [-2.518, 2.907, -2.313], [-2.518, -1.454, -2.313], [-3.777, -0.727, -1.799], [-5.036, 1.454, -1.799], [-2.518, 1.454, -1.799], [-3.777, 3.634, -1.799], [-5.036, -2.907, -1.799], [-1.259, 3.634, -1.799], [-1.259, -0.727, -1.799], [-3.777, -0.727, -0.257], [-5.036, 1.454, -0.257], [-2.518, 1.454, -0.257], [-3.777, 3.634, -0.257], [-5.036, -2.907, -0.257], [-1.259, 3.634, -0.257], [-1.259, -0.727, -0.257], [-2.518, 0.0, 0.257], [-3.777, 2.18, 0.257], [-1.259, 2.18, 0.257], [-2.518, 4.361, 0.257], [-3.777, -2.18, 0.257], [-5.036, 0.0, 0.257], [-1.259, 6.541, 0.257], [-2.518, 0.0, 1.799], [-3.777, 2.18, 1.799], [-1.259, 2.18, 1.799], [-2.518, 4.361, 1.799], [-3.777, -2.18, 1.799], [-5.036, 0.0, 1.799], [-1.259, 6.541, 1.799], [-1.259, 0.727, 2.313], [-2.518, 2.907, 2.313], [-5.036, -1.454, 2.313], [-1.259, 5.088, 2.313], [-2.518, -1.454, 2.313], [-3.777, 0.727, 2.313], [-5.036, 2.907, 2.313], [-1.257, 0.729, 3.853], [-2.517, 2.906, 3.854], [-5.035, -1.454, 3.853], [-1.259, 5.092, 3.851], [-2.519, -1.455, 3.852], [-3.776, 0.729, 3.852], [-5.032, 2.905, 3.852], [-3.776, -0.725, 4.366], [-1.258, 3.638, 4.362], [-1.261, -0.728, 4.365], [-5.03, -2.908, 4.37], [-2.518, 1.454, 4.368], [-5.034, 1.454, 4.369], [-3.776, 3.633, 4.372], [-1.26, 3.635, 5.903], [-1.256, -0.73, 5.906], [-2.527, 1.454, 5.908], [-3.781, -0.73, 5.906], [-5.043, -2.906, 5.919], [-5.033, 1.454, 5.914], [-3.773, 3.64, 5.919], [-2.514, -0.003, 6.406], [-0.004, -0.005, 6.416], [-5.04, 0.001, 6.415], [-2.507, 4.357, 6.425], [-1.274, 2.182, 6.411], [-3.779, -2.176, 6.427], [-3.778, 2.187, 6.434], [-2.509, -0.006, 7.953], [-5.043, 0.001, 7.975], [-1.285, 2.181, 7.979], [-1.266, 6.533, 7.991], [-3.788, -2.167, 7.987], [-2.504, 4.352, 8.005], [-3.781, 2.178, 8.015], [-1.265, 0.726, 8.435], [-5.062, 2.923, 8.46], [-3.767, 0.688, 8.466], [-2.503, -1.448, 8.472], [-5.068, -1.444, 8.473], [-1.241, 5.087, 8.498], [-2.533, 2.905, 8.506], [-0.547, 2.966, 10.313], [-1.988, -1.466, 10.306], [-5.209, 2.966, 10.327], [-3.622, 0.64, 10.355], [-1.276, 0.759, 10.687], [-5.842, 0.792, 11.303], [-3.01, 2.888, 11.294], [-3.782, -1.475, 12.015], [-4.996, 2.528, 12.949], [-2.538, 4.684, 13.003], [-5.023, -0.055, 13.66], [-2.38, 2.023, 13.578], [-2.448, -0.364, 14.482], [-5.043, -2.633, 14.47], [-4.322, 1.76, 15.178], [-1.864, 3.891, 15.227], [-3.103, -2.254, 16.001], [-0.572, -0.069, 16.037], [-3.134, 0.34, 16.835], [-0.641, 2.529, 16.856], [-3.136, 2.797, 17.556], [-5.577, 0.683, 17.541], [-3.71, -1.529, 18.459], [-1.217, 0.642, 18.466], [-2.5, 4.691, 18.879], [-5.068, 2.55, 18.968], [-3.156, 0.326, 20.073], [-0.632, 2.566, 19.999], [-5.63, 0.666, 20.513], [-3.12, 2.849, 20.487], [-3.795, -1.552, 21.517], [-1.145, 0.691, 21.397], [-2.558, 4.771, 22.204], [-5.051, 2.529, 22.165]]}, "structure_relaxed_in_r2scan": {"lattice_angstrom": [[-1.259, 6.541, 0.0], [-5.035, -4.361, 0.0], [1.334, 0.746, 35.915]], "species": ["Si", "Si", "Pt", "Pt", "Pt", "Pt", "Si", "Si", "Si", "Si", "C", "C", "C", "C", "C", "C", "C", "C", "C", "C", "C", "C", "C", "C", "C", "C", "C", "C", "C", "C", "C", "C", "C", "C", "C", "C", "C", "C", "C", "C", "C", "C", "C", "C", "C", "C", "C", "C", "C", "C", "C", "C", "C", "C", "C", "C", "C", "C", "C", "C", "C", "C", "C", "C", "C", "C", "C", "C", "C", "C", "C", "C", "C", "C", "C", "C", "C", "C", "C", "C", "C", "C", "C", "C", "C", "C", "C", "C", "C", "C", "C", "C", "C", "C", "C", "C", "C", "C", "C", "C", "C", "C", "C", "C", "C", "C", "C", "C", "C", "C", "C", "C", "C", "C", "C", "C", "C", "C", "C", "C", "C", "C", "C", "C", "C", "C", "C", "C", "C", "C", "C", "C", "C", "C", "C", "C", "Si", "Si", "Si", "Si", "Pt", "Mo", "Mo", "Pt", "Si", "Si", "Si", "Si", "Pt", "Pt", "Pt", "Pt", "Si", "Si", "Si", "Si", "Pt", "Pt", "Mo", "Mo", "Si", "Si", "Si", "Si", "Mo", "Mo", "Pt", "Pt", "Si", "Si"], "cartesian_positions_angstrom": [[-3.85, 1.27, -13.038], [-1.264, 3.638, -13.078], [-3.83, -0.983, -12.203], [-0.936, 1.039, -11.742], [-3.141, 3.036, -11.67], [-1.205, 5.018, -10.876], [-5.172, 2.713, -10.482], [-2.249, -1.344, -10.485], [-5.272, -1.412, -10.417], [-2.458, 1.479, -9.832], [-2.5, -1.449, -8.537], [-1.253, 5.084, -8.514], [-5.063, 2.906, -8.528], [-5.044, -1.45, -8.502], [-3.724, 0.762, -8.448], [-1.308, 0.762, -8.401], [-2.508, 2.843, -8.416], [-3.76, -0.715, -8.039], [-3.778, 3.619, -8.04], [-5.029, 1.453, -8.032], [-1.256, -0.716, -8.023], [-5.05, -2.898, -7.994], [-1.265, 3.63, -8.002], [-2.519, 1.451, -7.784], [-3.772, -0.725, -6.445], [-3.781, 3.636, -6.442], [-5.041, 1.455, -6.437], [-1.256, -0.729, -6.435], [-5.033, -2.9, -6.431], [-1.257, 3.641, -6.428], [-2.525, 1.455, -6.328], [-5.034, 0.002, -5.926], [-2.518, 4.363, -5.926], [-0.001, 0.004, -5.927], [-3.775, -2.176, -5.927], [-3.791, 2.186, -5.894], [-2.517, -0.007, -5.893], [-1.252, 2.186, -5.892], [-2.521, 4.363, -4.37], [-3.777, -2.175, -4.371], [-5.037, 0.005, -4.371], [-5.036, -4.356, -4.374], [-3.788, 2.188, -4.359], [-1.252, 2.19, -4.362], [-2.517, -0.008, -4.358], [-5.034, -1.448, -3.854], [-1.261, 5.094, -3.861], [-3.779, 0.727, -3.855], [-5.038, 2.913, -3.853], [-1.258, 0.731, -3.856], [-2.518, 2.911, -3.854], [-2.519, -1.453, -3.852], [-5.036, -1.454, -2.313], [-1.259, 5.088, -2.313], [-3.777, 0.727, -2.313], [-5.036, 2.907, -2.313], [-1.259, 0.727, -2.313], [-2.518, 2.907, -2.313], [-2.518, -1.454, -2.313], [-3.777, -0.727, -1.799], [-5.036, 1.454, -1.799], [-2.518, 1.454, -1.799], [-3.777, 3.634, -1.799], [-5.036, -2.907, -1.799], [-1.259, 3.634, -1.799], [-1.259, -0.727, -1.799], [-3.777, -0.727, -0.257], [-5.036, 1.454, -0.257], [-2.518, 1.454, -0.257], [-3.777, 3.634, -0.257], [-5.036, -2.907, -0.257], [-1.259, 3.634, -0.257], [-1.259, -0.727, -0.257], [-2.518, 0.0, 0.257], [-3.777, 2.18, 0.257], [-1.259, 2.18, 0.257], [-2.518, 4.361, 0.257], [-3.777, -2.18, 0.257], [-5.036, 0.0, 0.257], [-1.259, 6.541, 0.257], [-2.518, 0.0, 1.799], [-3.777, 2.18, 1.799], [-1.259, 2.18, 1.799], [-2.518, 4.361, 1.799], [-3.777, -2.18, 1.799], [-5.036, 0.0, 1.799], [-1.259, 6.541, 1.799], [-1.259, 0.727, 2.313], [-2.518, 2.907, 2.313], [-5.036, -1.454, 2.313], [-1.259, 5.088, 2.313], [-2.518, -1.454, 2.313], [-3.777, 0.727, 2.313], [-5.036, 2.907, 2.313], [-1.262, 0.726, 3.854], [-2.52, 2.91, 3.855], [-5.037, -1.452, 3.853], [-1.259, 5.086, 3.854], [-2.518, -1.451, 3.856], [-3.778, 0.728, 3.854], [-5.039, 2.91, 3.857], [-3.779, -0.726, 4.368], [-1.258, 3.632, 4.369], [-1.256, -0.728, 4.367], [-5.04, -2.906, 4.368], [-2.52, 1.456, 4.366], [-5.037, 1.456, 4.368], [-3.779, 3.636, 4.37], [-1.256, 3.634, 5.912], [-1.258, -0.729, 5.91], [-2.522, 1.456, 5.91], [-3.775, -0.724, 5.911], [-5.038, -2.905, 5.915], [-5.037, 1.456, 5.916], [-3.777, 3.636, 5.92], [-2.51, 0.002, 6.411], [-0.006, -0.0, 6.418], [-5.035, 0.004, 6.419], [-2.508, 4.355, 6.42], [-1.267, 2.178, 6.417], [-3.778, -2.172, 6.426], [-3.78, 2.182, 6.432], [-2.506, -0.002, 7.962], [-5.034, 0.004, 7.977], [-1.281, 2.184, 7.985], [-1.264, 6.538, 7.996], [-3.774, -2.169, 7.981], [-2.5, 4.35, 7.989], [-3.78, 2.18, 8.009], [-1.262, 0.731, 8.438], [-5.051, 2.921, 8.456], [-3.765, 0.696, 8.468], [-2.492, -1.448, 8.461], [-5.054, -1.444, 8.468], [-1.236, 5.089, 8.475], [-2.54, 2.91, 8.494], [-0.533, 2.964, 10.331], [-1.952, -1.474, 10.295], [-5.199, 3.008, 10.334], [-3.6, 0.583, 10.381], [-1.265, 0.754, 10.692], [-5.809, 0.809, 11.291], [-3.013, 2.895, 11.279], [-3.768, -1.448, 12.065], [-4.977, 2.545, 12.924], [-2.544, 4.703, 12.946], [-4.984, -0.011, 13.635], [-2.386, 2.074, 13.598], [-2.394, -0.342, 14.479], [-5.065, -2.68, 14.482], [-4.298, 1.778, 15.167], [-1.804, 3.938, 15.166], [-3.102, -2.224, 15.964], [-0.576, -0.061, 16.043], [-3.152, 0.398, 16.866], [-0.644, 2.56, 16.856], [-3.091, 2.891, 17.506], [-5.606, 0.68, 17.498], [-3.72, -1.505, 18.455], [-1.195, 0.678, 18.459], [-2.497, 4.718, 18.904], [-5.007, 2.539, 18.887], [-3.087, 0.319, 20.067], [-0.618, 2.565, 20.013], [-5.582, 0.677, 20.435], [-3.101, 2.82, 20.477], [-3.735, -1.528, 21.452], [-1.107, 0.709, 21.438], [-2.518, 4.772, 22.036], [-5.036, 2.527, 22.186]]}}], "notes_on_the_results": {"notes": ["the search could add or remove atoms at the chemical potentials given, as if from a reservoir, and the interface energy includes what that gained; had the two crystals been their only source, with pure elements left over, the same cells would give 4.13 J/m², or less if those elements reacted in turn"]}, "run_times": ["structure search with the learned potential PET-MAD (170 atoms): 794 s on 16 vCPUs (Intel Xeon).", "r²SCAN relaxation in our DFT code (170 atoms): 366 s on 16 vCPUs (Intel Xeon).", "r²SCAN single point in our DFT code (170 atoms): 992 s on 16 vCPUs (Intel Xeon)."]}